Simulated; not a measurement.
{"molecule": "WO2(NH2)", "what": "How amidodioxotungsten ionises, takes up an electron and breaks into ions, in the gas", "formula": "H2NO2W", "ligands": {"NH2": "amido"}, "about": "Each species is calculated as one molecule in vacuum, in its lowest form found. Molecules are chosen to fill series, and some have never been made.", "series": ["The ions of MO2(NH2), in the gas", "The ions of WO2X, in the gas", "The ions of WOₙ(NH2), in the gas", "The ions of WO2(NH2)ₙ, in the gas", "Ions by the loss of O from MO2(NH2), in the gas", "Ions by the loss of O from WO2X, in the gas", "Ions by the loss of O from WO2(NH2)ₙ, in the gas", "Ions by the loss of NH2 from MO2(NH2), in the gas", "Ions by the loss of X from WO2X, in the gas", "Ions by the loss of NH2 from WOₙ(NH2), in the gas"], "method": {"program": "PySCF 2.15.1, with density fitting. Our own code converges most of its orbitals, by direct minimisation, moves the atoms, and does some of its sums in a faster order.", "structures": "Relaxed in ωB97X-D3(BJ) and def2-TZVP (def2-SVP on C and H past 12 atoms), with core potentials beyond Kr, and with diffuse s and p functions for an anion. Differences of its forces gave the harmonic vibrations. Hirshfeld's charges and spins rest on spherical, spin-restricted Hartree–Fock atoms in their ground configurations, with fractional fillings.", "search": "A neutral's shapes, conformers and spins were searched with the learned potential OrbMol-v2, and then with DFT. Each ion was relaxed in its likely spins, first in def2-SVP, from the neutral's structure, from forms that the potential proposed and, with up to 8 atoms, from stretched and bent ones. It's the lowest form that any start reached, even if its bonds changed. Other isomers weren't searched for, and may lie lower.", "energies": "Differences of single points on those structures, with all electrons and scalar relativity (X2C), in x2c-TZVPPall with diffuse s, p and d functions (on H, x2c-TZVPall with a diffuse s). Each electronic state is the lowest found in ωB97X-D3(BJ), and the other methods start from it. Open shells are unrestricted, and so is a singlet where that was found to lower it. The main method is ωB97M-V, whose VV10 term is added after convergence, and B2GP-PLYP is a double hybrid. Each species has the spin that is lowest in ωB97M-V, unless all three other functionals put another lower. PBE0, and r²SCAN more so, tend to spread a hole or an extra electron too widely, which makes such ions too stable. An anion counts only if it holds its electron, in ωB97M-V and at its own structure, since the energy of one that doesn't depends on the basis.", "CCSD(T)": "On BHandHLYP's determinant of the same state, in x2c-QZVPPall with diffuse s to f functions (on H, x2c-TZVPPall with diffuse s and p). The empty orbitals are cut to the natural ones with fillings over about 10⁻⁴, and MP2 adds the rest. The valence is correlated, with the outer core of groups 1 to 12 and the filled d shell of groups 13 and 14. It isn't extrapolated to a complete basis.", "shared_terms": "Every method's value includes the same spin–orbit shift, from two-component X2C with Boettger's screening, in a split-valence basis, with 30% exact and 70% non-collinear Slater exchange, whose spin part is scaled where a transition metal's spin would otherwise change. In tests that scaling itself lowered a state by up to 0.14 eV (2% of an ionisation energy), and which states had it isn't recorded. The shift can also miss much of a degenerate level's lowering, which matters most in small radicals of heavy metals. Adiabatic values and thresholds are for 0 K, with the same unscaled zero-point energies. Vertical ones have none. An affinity is positive where the anion lies below the neutral.", "neutrals_whose_search_was_refined_in_PBE0-D3(BJ)_in_dft": ["WO2(NH2)", "WO2", "NH2"]}, "checks_against_measurements": ["On 24 measured vertical ionisation energies of transition metals' compounds (d⁰ and d¹⁰ halides and oxides, metallocenes and two carbonyls), ωB97M-V is off by a mean of 0.22 eV (2.3%), which passes the limit of 5% that was set beforehand, as do its trends. It had no case like this one, so this counts as unchecked.", "On 23 measured adiabatic ionisation energies of transition metals' compounds (small oxides, carbonyls, Cp compounds and three monofluorides), ωB97M-V is off by a mean of 0.22 eV (2.9%), which passes the limit of 5% that was set beforehand, as do its trends. It had no case like this one, so this counts as unchecked.", "On 36 measured adiabatic electron affinities of transition metals' compounds (mostly oxides and carbonyls, with only two halides), ωB97M-V is off by a mean of 0.20 eV (9.8%), which passes the limit of 12% that was set beforehand, as do its trends. It had no case like this one, so this counts as unchecked.", "On 14 measured vertical detachment energies (two thirds of them of metal halides' closed-shell anions), ωB97M-V is off by a mean of 0.13 eV (2.7%), but that is too few to judge. It gave no value for 1 more. Its mean signed error is -2.0%, and its largest is 0.22 eV. Its differences between related molecules are 17% off, and 5 of the 5 that are clearly not zero have the right sign. The other methods' mean errors are PBE0-D3(BJ) 11.1% on 14, r²SCAN-D4 15.0% on 14, B2GP-PLYP-D3(BJ) 5.4% on 14, CCSD(T) 1.2% on 14.", "On 16 measured thresholds of dissociative ionisation (of halomethanes, three hydrides and three carbonyls), ωB97M-V is off by a mean of 0.25 eV (2.1%), which passes the limit of 3% that was set beforehand, as do its trends. It had no case like this one, so this counts as unchecked.", "Vertical affinities and the other thresholds have no check of their own."], "check_of_the_search": "120 of these molecules, of up to 25 atoms, were drawn at random and calculated again from other starts, with twice the search. Of 63 main-group ones, 59 kept their ionisation energies and adiabatic affinity within 0.05 eV (about 0.5% of an ionisation energy), and in 1 a value changed by over 0.2 eV or only one search found the ion. Of 57 with a transition metal, 54 kept their ionisation energies and adiabatic affinity within 0.05 eV (about 0.5% of an ionisation energy), and in none a value changed by over 0.2 eV or only one search found the ion.", "check_in_a_second_code": "Psi4 1.11 repeated ωB97M-V's single points for 56 small molecules drawn at random, from its own first guess and with no search for the electronic state. Of 99 adiabatic ionisation energies and affinities, 88 agree within 0.02 eV (about 0.2% of an ionisation energy, or 1% of an affinity), and 9 differ by over 0.1 eV. In 8 of those Psi4's total energies are the higher, as they would be if it stopped in a higher state. The median difference is 0.3 meV. ", "doubts": ["Some of these results are doubtful; see the notes after them."], "ionisation": {"vertical_ionisation_energy": {"eV": {"ωB97M-V": 9.32, "PBE0-D3(BJ)": 9.29, "r²SCAN-D4": 9.24, "B2GP-PLYP-D3(BJ)": 9.02, "CCSD(T)": 9.12}, "agreement": "They agree on its sign, and span 0.30 eV (3% of ωB97M-V's).", "of_which_eV": {"spin–orbit": 0.01}}, "adiabatic_ionisation_energy": {"eV": {"ωB97M-V": 8.76, "PBE0-D3(BJ)": 8.64, "r²SCAN-D4": 8.58, "B2GP-PLYP-D3(BJ)": 8.44, "CCSD(T)": 8.58}, "agreement": "They agree on its sign, and span 0.32 eV (4% of ωB97M-V's).", "of_which_eV": {"zero-point": 0.04, "spin–orbit": -0.04}}, "the_ion's_relaxation_from_the_neutral's_structure_in_ωB97M-V_eV": -0.55, "the_orbital_that_is_emptied_in_ωB97M-V": {"percent_on": {"W 5d": 55, "W 6s": 29, "O 2p": 10}, "rms_radius_Å": 1.4, "without_that_electron_it_is_a": "singlet"}}, "attachment": {"vertical_electron_affinity": {"eV": {"ωB97M-V": 1.75, "PBE0-D3(BJ)": 1.6, "r²SCAN-D4": 1.49, "B2GP-PLYP-D3(BJ)": 1.63, "CCSD(T)": 1.71}, "agreement": "They agree on its sign, and span 0.26 eV (15% of ωB97M-V's).", "of_which_eV": {"spin–orbit": 0.03}}, "adiabatic_electron_affinity": {"eV": {"ωB97M-V": 1.89, "PBE0-D3(BJ)": 1.72, "r²SCAN-D4": 1.63, "B2GP-PLYP-D3(BJ)": 1.8, "CCSD(T)": 1.91}, "agreement": "They agree on its sign, and span 0.28 eV (15% of ωB97M-V's).", "of_which_eV": {"zero-point": 0.04, "spin–orbit": 0.0}}, "anion's_vertical_detachment_energy": {"eV": {"ωB97M-V": 1.99, "PBE0-D3(BJ)": 1.83, "r²SCAN-D4": 1.72, "B2GP-PLYP-D3(BJ)": 1.86, "CCSD(T)": 1.93}, "agreement": "They agree on its sign, and span 0.27 eV (14% of ωB97M-V's).", "of_which_eV": {"spin–orbit": 0.03}}, "the_ion's_relaxation_from_the_neutral's_structure_in_ωB97M-V_eV": -0.13, "the_extra_electron's_orbital_in_the_relaxed_anion_in_ωB97M-V": {"percent_on": {"W 5d": 59, "W 6s": 37}, "rms_radius_Å": 1.6, "without_that_electron_it_is_a": "doublet"}}, "breaking": {"a_threshold_is": "The least energy that an electron has to bring, for two parts at rest in their lowest forms. An ion can appear later than that, since no barrier or rate of breaking is calculated, and attachment happens only at the molecule's resonances, which aren't calculated either. A negative threshold means that the step gives out energy. To break a bond into neutrals or an ion pair, an electron usually has to excite the molecule first, which can take several eV more than the energy given. Only the breaks that are listed were calculated, and another, such as one within a ligand or the loss of H2 or HX, may need less.", "breaks": [{"parts": [{"species": "WO(NH2)", "name": "amidooxotungsten", "spins": {"WO(NH2)": "quartet", "WO(NH2)⁺": "triplet", "WO(NH2)⁻": "triplet"}, "in_ωB97M-V_eV": {"adiabatic ionisation energy": 7.7, "adiabatic electron affinity": 1.34}}, {"species": "O", "name": "oxygen atom", "spins": {"O": "triplet", "O⁺": "quartet", "O⁻": "doublet"}, "in_ωB97M-V_eV": {"adiabatic ionisation energy": 13.79, "adiabatic electron affinity": 1.47}}], "thresholds": [{"bond dissociation energy at 0 K": "WO2(NH2) → WO(NH2) + O", "eV": {"ωB97M-V": 7.39, "PBE0-D3(BJ)": 7.31, "r²SCAN-D4": 7.69, "B2GP-PLYP-D3(BJ)": 7.67, "CCSD(T)": 7.5}, "agreement": "They agree on its sign, and span 0.38 eV (5% of ωB97M-V's).", "of_which_eV": {"zero-point": -0.12, "spin–orbit": 0.01}}, {"dissociative ionisation": "e⁻ + WO2(NH2) → WO(NH2)⁺ + O + 2 e⁻", "eV": {"ωB97M-V": 15.09, "PBE0-D3(BJ)": 14.99, "r²SCAN-D4": 15.29, "B2GP-PLYP-D3(BJ)": 15.22, "CCSD(T)": 15.17}, "agreement": "They agree on its sign, and span 0.30 eV (2% of ωB97M-V's).", "of_which_eV": {"zero-point": -0.09, "spin–orbit": -0.01}, "dissociation_energy_of_WO2(NH2)⁺_into_these_in_ωB97M-V_eV": 6.34}, {"dissociative ionisation": "e⁻ + WO2(NH2) → WO(NH2) + O⁺ + 2 e⁻", "eV": {"ωB97M-V": 21.18, "PBE0-D3(BJ)": 21.14, "r²SCAN-D4": 21.38, "B2GP-PLYP-D3(BJ)": 21.32, "CCSD(T)": 21.0}, "agreement": "They agree on its sign, and span 0.38 eV (2% of ωB97M-V's).", "of_which_eV": {"zero-point": -0.12, "spin–orbit": 0.01}, "dissociation_energy_of_WO2(NH2)⁺_into_these_in_ωB97M-V_eV": 12.42}, {"dissociative attachment": "e⁻ + WO2(NH2) → WO(NH2)⁻ + O", "eV": {"ωB97M-V": 6.05, "PBE0-D3(BJ)": 6.23, "r²SCAN-D4": 6.73, "B2GP-PLYP-D3(BJ)": 6.44, "CCSD(T)": 6.19}, "agreement": "They agree on its sign, and span 0.68 eV (11% of ωB97M-V's).", "of_which_eV": {"zero-point": -0.16, "spin–orbit": 0.0}, "dissociation_energy_of_WO2(NH2)⁻_into_these_in_ωB97M-V_eV": 7.94}, {"dissociative attachment": "e⁻ + WO2(NH2) → WO(NH2) + O⁻", "eV": {"ωB97M-V": 5.92, "PBE0-D3(BJ)": 5.95, "r²SCAN-D4": 6.2, "B2GP-PLYP-D3(BJ)": 6.3, "CCSD(T)": 6.11}, "agreement": "They agree on its sign, and span 0.38 eV (6% of ωB97M-V's).", "of_which_eV": {"zero-point": -0.12, "spin–orbit": 0.01}, "dissociation_energy_of_WO2(NH2)⁻_into_these_in_ωB97M-V_eV": 7.81}, {"ion pair": "e⁻ + WO2(NH2) → WO(NH2)⁺ + O⁻ + e⁻", "eV": {"ωB97M-V": 13.63, "PBE0-D3(BJ)": 13.62, "r²SCAN-D4": 13.8, "B2GP-PLYP-D3(BJ)": 13.84, "CCSD(T)": 13.78}, "agreement": "They agree on its sign, and span 0.22 eV (2% of ωB97M-V's).", "of_which_eV": {"zero-point": -0.09, "spin–orbit": -0.01}}]}, {"parts": [{"species": "WO2", "name": "tungsten dioxide", "spins": {"WO2": "singlet", "WO2⁺": "doublet", "WO2⁻": "doublet"}, "in_ωB97M-V_eV": {"adiabatic ionisation energy": 8.83, "adiabatic electron affinity": 2.18}}, {"species": "NH2", "name": "amino radical", "spins": {"NH2": "doublet", "NH2⁺": "triplet", "NH2⁻": "singlet"}, "in_ωB97M-V_eV": {"adiabatic ionisation energy": 11.11, "adiabatic electron affinity": 0.67}}], "thresholds": [{"bond dissociation energy at 0 K": "WO2(NH2) → WO2 + NH2", "eV": {"ωB97M-V": 4.67, "PBE0-D3(BJ)": 4.65, "r²SCAN-D4": 4.62, "B2GP-PLYP-D3(BJ)": 4.66, "CCSD(T)": 4.55}, "agreement": "They agree on its sign, and span 0.12 eV (3% of ωB97M-V's).", "of_which_eV": {"zero-point": -0.19, "spin–orbit": 0.0}}, {"dissociative ionisation": "e⁻ + WO2(NH2) → WO2⁺ + NH2 + 2 e⁻", "eV": {"ωB97M-V": 13.5, "PBE0-D3(BJ)": 13.37, "r²SCAN-D4": 13.31, "B2GP-PLYP-D3(BJ)": 13.24, "CCSD(T)": 13.23}, "agreement": "They agree on its sign, and span 0.27 eV (2% of ωB97M-V's).", "of_which_eV": {"zero-point": -0.18, "spin–orbit": 0.01}, "dissociation_energy_of_WO2(NH2)⁺_into_these_in_ωB97M-V_eV": 4.75}, {"dissociative ionisation": "e⁻ + WO2(NH2) → WO2 + NH2⁺ + 2 e⁻", "eV": {"ωB97M-V": 15.78, "PBE0-D3(BJ)": 15.75, "r²SCAN-D4": 15.7, "B2GP-PLYP-D3(BJ)": 15.74, "CCSD(T)": 15.67}, "agreement": "They agree on its sign, and span 0.11 eV (1% of ωB97M-V's).", "of_which_eV": {"zero-point": -0.25, "spin–orbit": 0.0}, "dissociation_energy_of_WO2(NH2)⁺_into_these_in_ωB97M-V_eV": 7.03}, {"dissociative attachment": "e⁻ + WO2(NH2) → WO2⁻ + NH2", "eV": {"ωB97M-V": 2.49, "PBE0-D3(BJ)": 2.56, "r²SCAN-D4": 2.52, "B2GP-PLYP-D3(BJ)": 2.7, "CCSD(T)": 2.48}, "agreement": "They agree on its sign, and span 0.22 eV (9% of ωB97M-V's).", "of_which_eV": {"zero-point": -0.21, "spin–orbit": -0.21}, "dissociation_energy_of_WO2(NH2)⁻_into_these_in_ωB97M-V_eV": 4.38}, {"dissociative attachment": "e⁻ + WO2(NH2) → WO2 + NH2⁻", "eV": {"ωB97M-V": 4.0, "PBE0-D3(BJ)": 4.11, "r²SCAN-D4": 4.08, "B2GP-PLYP-D3(BJ)": 4.01, "CCSD(T)": 3.82}, "agreement": "They agree on its sign, and span 0.29 eV (7% of ωB97M-V's).", "of_which_eV": {"zero-point": -0.2, "spin–orbit": 0.0}, "dissociation_energy_of_WO2(NH2)⁻_into_these_in_ωB97M-V_eV": 5.89}, {"ion pair": "e⁻ + WO2(NH2) → WO2⁺ + NH2⁻ + e⁻", "eV": {"ωB97M-V": 12.83, "PBE0-D3(BJ)": 12.83, "r²SCAN-D4": 12.78, "B2GP-PLYP-D3(BJ)": 12.6, "CCSD(T)": 12.51}, "agreement": "They agree on its sign, and span 0.32 eV (2% of ωB97M-V's).", "of_which_eV": {"zero-point": -0.19, "spin–orbit": 0.01}}]}], "notes": ["In ωB97M-V the lowest dissociative ionisation here is e⁻ + WO2(NH2) → WO2⁺ + NH2 + 2 e⁻, at 13.50 eV. It's the lowest in the other methods too.", "In ωB97M-V the lowest dissociative attachment here is e⁻ + WO2(NH2) → WO2⁻ + NH2, at 2.49 eV. It's the lowest in the other methods too."]}, "structures": [{"species": "WO2(NH2)", "spin": "doublet", "⟨S²⟩_in_ωB97M-V": 0.76, "in_ωB97X-D3(BJ)": {"parts": [{"part": "W", "count": 1, "Hirshfeld_charge_e": 0.75, "Hirshfeld_spin": 0.98}, {"part": "O", "count": 2, "distances_Å": {"W–O": 1.709}, "Hirshfeld_charge_e": -0.37, "Hirshfeld_spin": 0.01}, {"part": "NH2", "count": 1, "distances_Å": {"W–N": 1.943}, "Hirshfeld_charge_e": -0.02, "Hirshfeld_spin": 0.01}], "angles_degrees": {"N–W–O": [118], "O–W–O": [116]}, "zero_point_energy_eV": 0.863, "harmonic_wavenumbers_cm⁻¹": "101 205 305 462 623 636 722 1004 1059 1568 3576 3666", "atoms_Å": "W 0.000 0.000 0.000; O 0.377 -1.597 -0.479; O 1.323 1.075 0.122; N -1.521 0.275 1.178; H -2.186 -0.444 1.430; H -1.647 1.089 1.764"}}, {"species": "WO2(NH2)⁺", "spin": "singlet", "spins_relaxed": ["singlet", "triplet"], "starts_relaxed": {"by the learned potential": 26, "by DFT": 8}, "in_ωB97X-D3(BJ)": {"parts": [{"part": "W", "count": 1, "Hirshfeld_charge_e": 1.25}, {"part": "O", "count": 2, "distances_Å": {"W–O": 1.676}, "Hirshfeld_charge_e": -0.21}, {"part": "NH2", "count": 1, "distances_Å": {"W–N": 1.89}, "Hirshfeld_charge_e": 0.18}], "angles_degrees": {"N–W–O": [106], "O–W–O": [108]}, "zero_point_energy_eV": 0.898, "harmonic_wavenumbers_cm⁻¹": "244 261 357 489 738 742 795 1064 1122 1568 3513 3601", "atoms_Å": "W 0.000 0.000 0.000; O 0.239 -1.655 0.111; O 1.463 0.761 0.297; N -1.115 0.456 1.456; H -1.718 -0.215 1.926; H -0.957 1.273 2.041"}}, {"species": "WO2(NH2)⁻", "spin": "singlet", "spins_relaxed": ["singlet", "triplet"], "starts_relaxed": {"by the learned potential": 44, "by DFT": 9}, "in_ωB97X-D3(BJ)": {"parts": [{"part": "W", "count": 1, "Hirshfeld_charge_e": 0.17}, {"part": "O", "count": 2, "distances_Å": {"W–O": 1.738}, "Hirshfeld_charge_e": -0.49}, {"part": "NH2", "count": 1, "distances_Å": {"W–N": 1.982}, "Hirshfeld_charge_e": -0.18}], "angles_degrees": {"N–W–O": [121], "O–W–O": [118]}, "zero_point_energy_eV": 0.826, "harmonic_wavenumbers_cm⁻¹": "118 177 282 379 396 555 648 933 995 1550 3598 3693", "atoms_Å": "W 0.000 0.000 0.000; O 0.252 -1.530 -0.787; O 1.218 1.229 -0.173; N -1.635 0.335 1.070; H -2.378 -0.331 1.210; H -1.839 1.197 1.552"}}], "notes_on_the_results": {"doubts": ["CCSD(T) is unsure, since its triples move it by 0.63 eV for e⁻ + WO2(NH2) → WO(NH2) + O⁺ + 2 e⁻.", "The singlet of WO(NH2)⁺ lies too close to its triplet to be sure of its spin.", "The methods disagree on the spin of WO(NH2)⁻: the singlet is lower in r²SCAN-D4, by up to 0.02 eV. The relaxed WO(NH2)⁻ is taken as the triplet in every method.", "In ωB97M-V, WO2 is a mixture of spins (⟨S²⟩ is 0.44, against 0.00 for a pure singlet), and no energy is corrected for that.", "In the reference determinant of CCSD(T), WO2⁻ is a mixture of spins (⟨S²⟩ is 1.09, against 0.75 for a pure doublet), which makes CCSD(T) and B2GP-PLYP-D3(BJ) less sure."]}, "run_times": ["ωB97X-D3(BJ) relaxations of a neutral species, with its vibrations, and its single points in four functionals and with spin–orbit coupling, and its ions at that structure, its Hartree–Fock orbitals and its dipole in small fields, in PySCF, 5 runs (1 to 6 atoms): 36 to 716 s each on 4 vCPUs (AMD EPYC).", "CCSD(T) in a quadruple-zeta basis, in PySCF, 6 runs (6 atoms): 111 to 504 s each on 16 vCPUs (AMD EPYC, Intel Xeon).", "search over the ions' shapes, conformers and spins, with the learned potential OrbMol-v2, 4 runs (3 to 6 atoms): 16 to 33 s each on 4 vCPUs (AMD EPYC).", "ωB97X-D3(BJ) relaxations of a cation, with its vibrations, and its single points in four functionals and with spin–orbit coupling, in PySCF, 5 runs (1 to 6 atoms): 7 to 671 s each on 4 vCPUs (AMD EPYC, Intel Xeon).", "ωB97X-D3(BJ) relaxations of an anion, with its vibrations, and its single points in four functionals and with spin–orbit coupling, in PySCF, 5 runs (1 to 6 atoms): 10 to 783 s each on 4 vCPUs (AMD EPYC, Intel Xeon).", "search over shapes, conformers and spins, with the learned potential OrbMol-v2 (5 atoms): 15 s on 4 vCPUs (AMD EPYC).", "CCSD(T) in a quadruple-zeta basis, in PySCF, 9 runs (3 to 5 atoms): 170 to 585 s each on 8 vCPUs (AMD EPYC).", "CCSD(T) in a quadruple-zeta basis, in PySCF, 6 runs (1 to 3 atoms): 5 to 10 s each on 4 vCPUs (AMD EPYC)."]}